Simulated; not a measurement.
{"step": "HF* → F* + H*", "face": "tetragonal MoSi₂(112)", "about": "Part of a network of reactions for the thermal atomic layer deposition of MoSi2 on itself. The slab was cut from the crystal at rev-vdW-DF2's lattice (a = 3.215, c = 7.867 Å), and is 8.3 Å thick, with its lowest 57% of atoms held and Si outermost. In rev-vdW-DF2 it had the lowest surface energy of 19 endings of 9 low-index faces that aren't polar, each in its smallest cell, at chemical potentials midway between those of the film's equilibria with its two neighbouring solids. In rev-vdW-DF2's tests of this slab with Cl, CO and an adatom, a finer k-mesh than the energies' moved an energy of adsorption by up to 0.02 eV (1.8%), a wider cell (where the site was the same) by 0.03 eV (2.3%), and more held layers by 0.09 eV (7.4%), where the percentages are of those energies' mean size. Its outer atoms shift off their symmetric places, in patterns that lie within 0.02 eV a cell of one another. The film is taken to be this form of the crystal, though it may grow in another, or be amorphous.", "method": "Plane-wave PAW DFT in our DFT code. rev-vdW-DF2 made the structures and vibrations, from starts that learned potentials proposed, and r²SCAN+rVV10, optB88-vdW and RPBE are single points on those structures. optB88-vdW is close kin to rev-vdW-DF2, so their agreement shows little, and RPBE has no dispersion, so it binds large fragments too weakly. A star marks what is adsorbed. Each fragment is alone in its cell on a clean face, where a film that grows is crowded and rough. Energies are electronic, with no zero-point energy unless they say so. The slab is Mo24Si60, with its lowest 48 atoms held, in a cell of 1.24 nm² by 25 Å, with a dipole correction. Its k-mesh is 2×2 shifted for structures and 3×3 for energies, which are extrapolated from a Gaussian smearing of 0.2 eV. Each energy had a search for lower electronic states. rev-vdW-DF2's also tested for a magnet, and the other methods have spin only where it found one. Wavenumbers are with the slab held still, so by the reduced mass the stretch of a bond to one of its atoms is too low, by up to about half where that atom is much the lighter. Reactants and products are each at their lowest found, and apart, from runs that aren't among those timed here. Free molecules and solids were relaxed in rev-vdW-DF2 too, in cells and meshes of their own, and each method has one cutoff for them and the slab. Atoms count as bonded within 1.22 times the sum of their covalent radii plus 0.1 Å, and hollows of different stacking aren't told apart.", "search": "The learned potential PET-MAD began 18 scans and 40 guesses with the bonds half made, and refined the lowest, which it also tried at 24 other places. Another learned potential climbed from 32 copies of the lowest tops. DFT tried 3 of the lowest paths, and a lower one may exist. Moves between sites and conformers are taken to be faster than the step. One calculator jumped between all these structures, which is the likely cause of any warning on its trajectory's energy.", "known_errors": ["Against 15 barriers of small molecules on Ru, Rh, Ir and NiAl, derived from measurements (three are those of functionals that match molecular beams, one of them RPBE), the mean absolute error was 0.41 eV (46% of the mean size) in rev-vdW-DF2, 0.50 (55%) in r²SCAN+rVV10, 0.35 (39%) in optB88-vdW and 0.16 (18%) in RPBE. On average rev-vdW-DF2 put the 7 from the gas 0.56 eV (77%) too low, the 5 splittings on the surface 0.29 eV (31%) too low and the 3 recombinations 0.28 eV (22%) too high. In rev-vdW-DF2, 29 differences between them of over 0.2 eV (0.87 on average) were 58% off, and 86% had the right sign. So rev-vdW-DF2 missed our pass mark (0.2 eV and 25%, with differences under 50% off and 85% right in sign). RPBE met it. Trends between faces are barely tested. No measured case had a halogen, a precursor or a large ligand, or was on Mo or a silicide.", "A random 162 steps were searched again on PET-MAD alone, about three times as hard and from another seed. In rev-vdW-DF2 its top was over 0.1 eV lower (about 14% of a typical barrier) in 24, and that much higher in 11. Only 10 of the lower ones were converged saddles that lead to the products, and those were at most 0.5 eV lower.", "As a test of the program alone, VASP made r²SCAN+rVV10 single points on the same structures for 1099 steps of smaller fragments without spin. Its barriers differed from our DFT code's by a mean 0.004 eV (0.6% of their mean size), and by at most 0.03."], "outcome": "The top is a saddle that was converged on DFT's forces, with a negative curvature along its mode. DFT relaxations from its two sides gave the structures before and after it. Those could stop at 0.05 eV/Å, so either may be a shelf and no true minimum.", "top_above_the_reactants_eV": {"rev-vdW-DF2": 0.35, "r²SCAN+rVV10": 0.33, "optB88-vdW": 0.38, "RPBE": 0.49, "range": "0.16 eV, 41% of their mean size (0.05 eV without RPBE)"}, "top_above_the_free_molecule_eV": {"rev-vdW-DF2": 0.08, "r²SCAN+rVV10": 0.03, "optB88-vdW": 0.1, "RPBE": 0.4, "range": "0.37 eV, 243% of their mean size (0.07 eV without RPBE)", "signs": "too near zero to tell"}, "reaction_energy_eV": {"rev-vdW-DF2": -1.98, "r²SCAN+rVV10": -2.2, "optB88-vdW": -2.05, "RPBE": -1.92, "range": "0.28 eV, 14% of their mean size (0.22 eV without RPBE)", "signs": "agree"}, "rates": {"about": "By transition-state theory, at kT/h over the highest in free energy of the top and the two sides, with no tunnelling, diffusion or count of equivalent paths. Where two fragments meet, a constant is per site, and is to be multiplied by both coverages. The adsorbate's atoms vibrate harmonically on a rigid slab, with imaginary modes and those under 50 cm⁻¹ raised to that, which understates the entropy of what is loosely bound.", "°C": [200, 300, 400], "forward": {"rev-vdW-DF2_zero_point_change_to_the_top_eV": -0.12, "rev-vdW-DF2_prefactor_over_the_top_at_300_°C_per_s": "2.6e+11", "log10_rate_constant_per_s": {"rev-vdW-DF2": [9.0, 9.4, 9.7], "r²SCAN+rVV10": [9.1, 9.5, 9.8], "optB88-vdW": [8.6, 9.1, 9.4], "RPBE": [7.5, 8.2, 8.6], "range": [1.6, 1.3, 1.2], "range_without_RPBE": [0.5, 0.4, 0.4]}}, "backward": {"rev-vdW-DF2_zero_point_change_to_the_top_eV": -0.09, "rev-vdW-DF2_prefactor_over_the_top_at_300_°C_per_s": "8.9e+12", "log10_rate_constant_per_s": {"rev-vdW-DF2": [-10.9, -6.7, -3.8], "r²SCAN+rVV10": [-13.1, -8.5, -5.3], "optB88-vdW": [-12.1, -7.7, -4.6], "RPBE": [-11.8, -7.4, -4.4], "range": [2.2, 1.8, 1.5], "range_without_RPBE": [2.2, 1.8, 1.5]}}, "from_the_gas": {"about": "Of an ideal gas that is trapped at every collision, and then either leaves or takes this step, on 15 sites a nm².", "collisions_per_site_and_s_at_10_Pa": [18000.0, 16000.0, 15000.0], "log10_chance_per_collision": {"rev-vdW-DF2": [-2.4, -2.3, -2.3], "r²SCAN+rVV10": [-1.8, -1.8, -1.9], "optB88-vdW": [-2.5, -2.4, -2.4], "RPBE": [-5.7, -5.0, -4.6], "range": [3.9, 3.2, 2.7], "range_without_RPBE": [0.7, 0.6, 0.5]}}}, "in_rev-vdW-DF2": {"apart": {"HF*": "no bond to the slab", "F*": "F to 1 Si", "H*": "H to 1 Si"}, "along_the_path": {"before": {"eV_against_the_top_on_the_structures_mesh": -0.36, "parting_F1–H2_Å": 0.95, "bonded": "no bond to the slab"}, "top": {"eV_against_the_top_on_the_structures_mesh": 0.0, "parting_F1–H2_Å": 1.13, "bonded": "F to 1 Si"}, "after": {"eV_against_the_top_on_the_structures_mesh": -1.62, "parting_F1–H2_Å": 2.73, "bonded": "F to 1 Si; H to 1 Mo and 1 Si"}}, "at_the_top": {"bonds_to_the_slab_Å": {"F1–Si(s)": [1.97]}, "own_bonds_Å": {"F1–H2": 1.13}, "bader_charge_e": -0.36, "bader_charges_e": {"F1": -0.76, "H2": 0.4}, "work_function_eV": {"clean": 4.58, "with_it": 4.62}, "largest_move_of_a_slab_atom_Å": 0.72, "wavenumbers_cm-1": "609i 96 214 491 553 1179", "structure_Å": "F1 0.00 0.00 1.66; H2 0.09 -0.90 0.99; Si(s) -0.11 1.02 -0.02"}}, "notes": ["No barrier was sought between the gas and its adsorbed state."], "doubts": ["Some of these results are doubtful; see the notes after them."], "notes_on_the_results": {"doubts": ["The top moves distant atoms of the slab by up to 0.45 Å, so its energy may include a change of the face itself."]}, "run_times": ["a search for a fragment's poses with the learned potential PET-MAD (86 atoms): 146 s on 16 vCPUs (AMD EPYC).", "a search for a step's saddles with the learned potential PET-MAD (86 atoms): 1,653 s on 16 vCPUs (AMD EPYC).", "rev-vdW-DF2 search for a saddle and its ends in our DFT code, with the learned potential PET-MAD choosing the steps (86 atoms): 666 s on 16 vCPUs (AMD EPYC).", "rev-vdW-DF2 relaxation of a slab in our DFT code (84 atoms): 23 s on 16 vCPUs (AMD EPYC).", "rev-vdW-DF2 single point on a slab in our DFT code, with a search for lower electronic states, 3 runs (84 to 86 atoms): 16 to 186 s each on 16 vCPUs (AMD EPYC).", "r²SCAN+rVV10 single point on a slab in our DFT code, with a search for lower electronic states, 2 runs (84 to 86 atoms): 87 to 92 s each on 16 vCPUs (AMD EPYC).", "optB88-vdW single point on a slab in our DFT code, with a search for lower electronic states, 2 runs (84 to 86 atoms): 29 to 32 s each on 16 vCPUs (AMD EPYC).", "RPBE single point on a slab in our DFT code, with a search for lower electronic states, 2 runs (84 to 86 atoms): 21 to 41 s each on 16 vCPUs (AMD EPYC).", "searches for saddles and their ends with a learned potential, and not DFT (86 atoms): 19 s on one shared H100.", "rev-vdW-DF2 force constants of an adsorbate by finite differences in our DFT code (86 atoms): 113 s on 16 vCPUs (AMD EPYC)."]}